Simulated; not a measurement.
{"formula": "Sr4Zr3TiO12", "space_group": "P-1", "property": "point defect", "of": {"defect": "Nb on Zr's site", "site": ["Zr", "1e", 0.5, 0.5, 0]}, "method": {"name": "HSE06 supercell at one k-point, with the atoms held where r²SCAN left them after a search in PBEsol, and corrected for its size", "program": "VASP 6.6.1, with our DFT code for the band gap and the permittivities, and pydefect 0.10.1 for the correction", "known_error": "Twenty donors' levels were 0.13 eV from measured ones on average, but the eight deeper than 0.1 eV were 0.3 off and the worst 1.2."}, "notes": ["Only the nearest neighbours are listed, so longer bonds may be left out.", "In such a compound of Ti, HSE06's gap may be too wide as well as too narrow, and the levels' depths err with it.", "The remaining notes are on the crystal's structure and ground state.", "In a wide-gap oxide of Ti, V, Nb, Ta, Mo or W, the gap in r²SCAN is typically 0 to 15% below the measured edge of absorption, by our tests."], "caution": "Some of these results are doubtful; see the notes after them.", "values": {"host_band_gap_eV": 4.24, "stable_charges": null, "transition_levels": [{"charges": "+1/0", "above_valence_band_eV": null, "below_conduction_band_eV": null}]}, "structure": {"cell": {"a": 5.736, "b": 5.742, "c": 8.138, "alpha": 89.94, "beta": 89.97, "gamma": 89.94}, "sites": [["Sr", "2i", 0.0022, 0.4805, 0.7416], ["Sr", "2i", 0.4975, 0.9778, 0.7421], ["Zr", "1a", 0, 0, 0], ["Zr", "1b", 0, 0, 0.5], ["Zr", "1e", 0.5, 0.5, 0], ["Ti", "1h", 0.5, 0.5, 0.5], ["O", "2i", 0.0636, 0.9849, 0.2511], ["O", "2i", 0.2023, 0.7017, 0.9663], ["O", "2i", 0.2417, 0.7264, 0.5309], ["O", "2i", 0.2735, 0.241, 0.5287], ["O", "2i", 0.2985, 0.2022, 0.9694], ["O", "2i", 0.4424, 0.4916, 0.2592]], "relaxed_in": "r²SCAN", "starting_structure": "a calculated one from the Materials Project"}, "ground_state": {"method": "r²SCAN", "program": "our DFT code", "energy_above_hull_meV_per_atom": 14, "magnetic_order": "none"}, "notes_on_the_results": {"notes": ["Charges from +1 to −1 were calculated, in a supercell of 80 atoms whose images lie 11.5 Å apart. There, at one mean-value k-point, away from Γ, VASP relaxed 13 defect structures with PBEsol, and then, with r²SCAN, the best at each charge that the defect held. A relaxation stops, often at its first step in the second functional, once it is predicted to gain under 4 meV more in the first or 8 meV in the second, and that gain is counted. One that runs out of steps may have up to 50 meV left. The size correction (after Kumagai and Oba) uses a static permittivity of 65 to over 200 by axis. Of three sites it is on the one that is lowest at a charge of +1, by 0.00 and 0.09 eV in PBEsol. Its other charges were started only there, and on another site its levels may differ.", "VASP then ran HSE06 on two of the defect's structures and on the perfect cell, with the atoms held. Those are the states that were stable in r²SCAN or might become so, with any other spin that lay lowest in PBEsol but that neither of the two could hold, and the hybrid hasn't tested any other charge. The valence-band top is the perfect cell's highest level, moved by r²SCAN's step from its k-point to the true top, and the gap of 4.2 eV is HSE06's by our DFT code.", "The study in r²SCAN has these doubts. An electron traps itself beside it by 0.36 eV, and in the perfect crystal by 0.28 eV, so the defect hardly binds it, and the energy and levels at a charge of 0 aren't counted. The hybrid ran only on its structures, so a level beside a charge of 0 isn't settled here either.", "As the Fermi level rises through the gap, the defect's charge seems to go from +1 to 0. (+1/0) isn't settled: at a charge of 0, the study in r²SCAN, with self-interaction taken out, traps its electron, and the hybrid binds it less than that study does, and by under 0.6 eV if at all, on a structure from that study. It isn't known whether the defect can turn negative.", "Counting from the valence-band top, the study from r²SCAN's energies, in the same gap, has (+1/0) at 3.88 eV. That study's energy at a charge of 0 isn't plain r²SCAN's, whose self-interaction tends to spread a carrier. The trapped electron's energy is taken from its orbital, as calculated in the same structure without that carrier. Not all of that study's levels are settled.", "At a charge of +1, it has 6 O at 2.00 to 2.05 Å, where Zr had 6 O at 2.08 to 2.14 Å.", "With self-interaction taken out, the study in r²SCAN traps an electron 0.36 eV from the conduction-band bottom, at a charge of 0. Methods can differ by half an eV or more on such a carrier, even on one structure.", "Where Nb has a partly filled d or f shell, its levels are less sure, since its structures and spins come from semilocal functionals, and a hybrid too can misplace such a shell. At a charge of −1 the extra electrons spread widely from each of the search's usual starting structures that settled in PBEsol, whose conduction band lies too low. So four distorted starting structures were relaxed again at a k-point where that band lies 0.17 eV higher. None gave a settled structure with those electrons localised in the gap. A DX centre isn't ruled out.", "These further numbers aren't settled. A state at a charge of 0 isn't counted, since a carrier is bound less than in r²SCAN with its self-interaction taken out. If it is counted, then by HSE06's own states, at +1 and 0, (+1/0) lies 0.27 eV below the conduction-band bottom.", "No starting structure put a second electron into the first one's distortion, so a state with two may lie lower than any here, which would deepen its level or add one."]}, "run_times": {"this_property": ["Our DFT code, r²SCAN single point (20 atoms, 36 k-points): 22 s on 4 vCPUs (Intel Xeon Platinum 8488C).", "Our DFT code, HSE06 single point (20 atoms, 24 k-points): 62 s on 16 vCPUs (AMD EPYC).", "Our DFT code, r²SCAN single point with band energies (20 atoms, 64 k-points, bands at 4 k-points): 23 s on 4 vCPUs (Intel Xeon Platinum 8488C).", "Our DFT code, r²SCAN DFPT Γ-point phonons, permittivity and Born charges with their ground state (20 atoms, 36 k-points, further k-points of its own for the field's response): 3.0 min on 4 vCPUs (Intel Xeon 6975P-C).", "Our DFT code, r²SCAN DFPT Γ-point phonons with their ground state (20 atoms, 150 k-points): 2.1 min on 16 vCPUs (AMD EPYC).", "pydefect, finite-size charge corrections, 22 runs: 2 to 4 s each on 4 vCPUs (AMD EPYC), summing to 54 s.", "Its runs, timed or not, include those on the perfect crystal, and the semilocal search for the defect's structures."]}}